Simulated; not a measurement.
{"formula": "Nb6Mn5Fe", "space_group": "Immm", "property": "orbital make-up of the electronic states", "method": {"name": "r²SCAN, with Löwdin's projections of the states", "program": "our DFT code", "known_error": "In our tests on 61 crystals, our DFT code and VASP agreed within 0.05 eV on a centre and 1 point on a share nine times in ten, but another choice of orbitals often changes a share by 10 to 60% of itself, and typically moves a centre by 0.1 eV, or by 0.3 for an early metal's d and 0.7 for a metal's p."}, "notes": ["Our DFT code projects the states on free atoms' orbitals, made orthogonal by Löwdin's method, and our own script averages over energy, so counts and shares are approximate.", "A shell's centre is the mean energy of the middle 80% of its filled states, over all its element's atoms, and its marks are the means around their 10% and 90% points. Its count includes its share of the bonds, so a formally empty shell has one too.", "Energies are from the Fermi level, and states are counted down to −12 eV, or −17 for Nb 4d. A shell may have gaps between its marks, so its centre is a mean and needn't be a level. Weight in a distant band can pull a mark far out, and the centre too.", "Densities of states are of both spins, and are converged to about 5%, except beside narrow peaks and in dips. Those at the Fermi level are averaged over about 0.1 eV, so beside a steep edge they take in its tail.", "The rest of the states lies in shells that aren't named, such as most elements' outer s, or in no orbital, as between the atoms. Most metals' empty p shells aren't projected on, so their neighbours' counts and shares take in part of that weight.", "The remaining notes are on the crystal's structure and ground state.", "r²SCAN puts the magnetic metals Cr, Fe and Co too low in energy beside many of their compounds, so one that has been made can seem unstable, most of all where that element is among its competing phases.", "r²SCAN can give a metal moments that are too large, or that the real one lacks, and can choose the wrong order."], "values": {"filled_shells": {"Nb 4d": {"electrons_per_atom": 4.3, "centre_eV": -2.76, "lower_mark_eV": -4.4, "upper_mark_eV": -1.1}, "Mn 3d": {"electrons_per_atom": 5.9, "centre_eV": -1.9, "lower_mark_eV": -3.5, "upper_mark_eV": -0.8}, "Fe 3d": {"electrons_per_atom": 6.8, "centre_eV": -2.16, "lower_mark_eV": -3.9, "upper_mark_eV": -0.7}}, "states_at_the_fermi_level_per_eV_per_atom": 0.43, "mean_states_per_eV_per_atom_in_ranges_from_the_fermi_level": {"−1.5 to 0 eV": 1.14, "−0.3 to 0 eV": 0.47, "0 to 0.3 eV": 0.45, "0 to 1.5 eV": 1.21}, "shares_at_the_fermi_level_percent": {"Nb 4d": 36, "Mn 3d": 34, "Fe 3d": 13, "the rest": 16}, "states_at_the_fermi_level_per_eV_per_atom_of_its_element": {"Nb 4d": 0.32, "Mn 3d": 0.36, "Fe 3d": 0.69}}, "structure": {"cell": {"a": 4.32, "b": 6.108, "c": 12.962}, "sites": [["Nb", "4g", 0, 0.2487, 0], ["Nb", "8l", 0, 0.2506, 0.3328], ["Mn", "2b", 0, 0.5, 0.5], ["Mn", "4i", 0, 0, 0.1669], ["Mn", "4j", 0.5, 0, 0.3334], ["Fe", "2c", 0.5, 0.5, 0]], "relaxed_in": "r²SCAN", "starting_structure": "a calculated one from the Alexandria database"}, "ground_state": {"method": "r²SCAN", "program": "our DFT code", "energy_above_hull_meV_per_atom": 82, "magnetic_order": "antiferromagnetic"}, "notes_on_the_results": {"notes": ["Within 1.5 eV of the Fermi level the density of states, per eV and atom and averaged over about 0.1 eV, is highest (2.48) at +1.10 eV. Within 1.5 eV of the Fermi level it is lowest (0.40) at −0.35 eV."]}, "run_times": {"this_property": ["Our DFT code, r²SCAN single point with density of states (24 atoms, 245 k-points, 1,152-point k-mesh for the density of states, spin-polarised): 4.1 min on 16 vCPUs (AMD EPYC)."]}}